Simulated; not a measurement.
{"formula": "PtGe2", "space_group": "Pnnm", "property": "a calculation that gave no result", "of": {"calculation": "a search for hops in a learned potential", "settings": {"ion": "Ge", "by": "vacancy"}}, "method": {"name": "a search for hops in a learned potential, for the crystal as relaxed in r²SCAN", "program": "UPET 0.3.1, and the DFT code"}, "caution": "The crystal's structure or ground state is in some doubt; see the notes after the results.", "structure": {"cell": {"a": 5.763, "b": 6.227, "c": 2.962}, "sites": [["Pt", "2a", 0, 0, 0], ["Ge", "4g", 0.168, 0.3732, 0]], "relaxed_in": "r²SCAN", "starting_structure": "a measured one from the Crystallography Open Database"}, "ground_state": {"method": "r²SCAN", "program": "dft", "energy_above_hull_meV_per_atom": 16, "magnetic_order": "none"}, "notes_on_the_results": {"notes": ["No barrier is given for Ge by vacancies, since the lowest path that was found between Ge's own sites needs a hop of 2.96 Å, while Pt's lie 2.52 Å from them, so that a cycle of jumps through those, which isn't tried, may be lower. So DFT had no sound path to calculate. The search ran in the learned potential PET-MAD, in a supercell of 48 atoms that repeats every 10.3 Å, with the crystal's lattice held. The vacancy and its saddles were then relaxed again in a cell of 288 atoms (17.2 Å), whose energies are given. Energies are counted from the vacancy's lowest form. The lowest hops are one of 2.96 Å along c, with its saddle at 0.27 eV; one of 2.50 Å in the ab plane, at 0.47 eV; one of 3.57 Å, at 1.14 eV; one of 3.58 Å along ⟨212⟩, at 1.41 eV. Of 8 candidate hops, 4 were followed to a saddle. As the potential relaxes them, without DFT, the hops that it followed to a saddle cross the crystal along c at 0.27 eV, which fails a check and may be far off. That figure doesn't count as a value. Every barrier, place, length and energy here, but the perfect crystal's, comes from structures that the learned potential relaxed and DFT didn't. Within one search, any second potential only recalculates the energies, with no atom moved, and its figures aren't given here.", "The remaining notes are on the crystal's structure and ground state.", "Learned potentials relaxed some other structures of this formula and put them higher, and DFT didn't calculate them, so one may still be lower."]}, "run_times": {"this_calculation": ["The learned potential PET-MAD, relaxations and nudged elastic bands for a vacancy's hops, then single points of the smaller cell in PET-OMat (47 atoms, at least 4 paths, minima and saddles relaxed again with 287 atoms): 2.1 min on 16 vCPUs (AMD EPYC)."]}}